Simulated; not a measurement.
{"defect": "interstitial H", "place": "2.1 Å into the amorphous Al₂O₃ from interface 2, the N face, (000-1), of Al₀.₂₅Ga₀.₇₅N under Al₂O₃", "stack": "Al₂O₃ on Al₀.₂₅Ga₀.₇₅N(0001)", "series": ["interstitial H in a stack of Al₂O₃ on Al₀.₂₅Ga₀.₇₅N(0001), by its depth at interface 2, the N face, (000-1), of Al₀.₂₅Ga₀.₇₅N under Al₂O₃"], "model": "The clean cell has 285 atoms and is 11.5 × 11.5 Å in the plane. It repeats 13 Å of Al₀.₂₅Ga₀.₇₅N and 11 Å of amorphous Al₂O₃, with no vacuum. The cell is a periodic stack of 13 Å of Al₀.₂₅Ga₀.₇₅N(0001), at GaN's r²SCAN lattice in the plane, and 11 Å of amorphous Al₂O₃, of about 3.2 g/cm³. The alloy's Al atoms lie at random, while its band edges are those of an ordered crystal. The channel's two faces have 12 N–Al, 10 Ga–O, 4 Al–O, 3 N–H and 1 Ga–H bonds. The film has just enough oxygen to close every shell. The learned potentials NEP89 and PET-MAD melted the film and cooled it over about 110 ps, with restraints that kept the faces' chosen bonds, the layers and a small dipole, and hindered its crystallising. It was chosen from several such quenches for a clean gap and a weak field in the channel, in r²SCAN, as Al₂O₃ on GaN(0001), whose elements were then changed. r²SCAN made and undid 24 defects in it, to let it settle, and relaxed its atoms and its period. A real interface has many local structures, and this is only one model. The disorder of so small a cell leaves a built-in field of about 0.6 V/nm in the film, in HSE06, which shifts its levels with depth. The Al₂O₃ has partly ordered, following the crystal, with its O in five planes, so it is no true glass, though its band edges are taken as the glass's.", "method": "Plane-wave PAW DFT in our DFT code, with waves that fade out about a cutoff of 510 eV and end at 561, the one k-point (¼, ¼, ¼) and 0.01 eV of Gaussian smearing. The meta-GGA r²SCAN and the screened hybrid HSE06 each relaxed all the atoms, at a fixed lattice. The learned potential PET-MAD, which knows no charge, relaxed 70 starts near this site and proposed 25 forms. Rough neutral single points, and then the relaxed states' orbitals, suggested which charges could be stable with the Fermi level between about -0.8 and 4.6 eV on HSE06's scale below. No charge past ±4 was tried, nor past ±2 in a cell that differs from the clean one only by an O atom or an added H. r²SCAN relaxed the likeliest forms, and some that were built by rule, with the charge +1, 0 or −1. In each charge that it held, it also relaxed any new form among the lowest two that another learned potential found from those forms and 32 or more distortions. That search had two rounds, whose starts and forms are counted together, repeats included. The second had more and other distortions, and handed up to twice as many forms to r²SCAN. HSE06 relaxed the lowest of them and further starts, with the charge +1, 0 or −1. Each charge's lowest state was then solved again, in every functional, with a free spin and a search for lower electronic states. A charge counts only if it stays at the defect. Its periodic images are removed by this study's own solution of Komsa and Pasquarello's model, with a Gaussian charge and a fitted dipole between layers of calculated permittivity, lined up at the far atoms. As a check, HSE06 relaxed each state again in a cell of twice the area, without that search. A layer's band edges are calculated apart, in the same functional on a k-mesh, and lined up by the potential at its inner atoms. They are the bulk material's, and lack a thin layer's confinement, though a monolayer's are those of the lone sheet. A crystal's have r²SCAN's shift from spin–orbit coupling, which nothing else has, and a glass's lie in the tails of its bands. No energy has vibrations or temperature.", "known_errors": "Against 10 measured levels of dangling bonds at Si and SiC under SiO₂, HSE06 was 0.58 eV off on average (28% of the gap). That failed our check, as it did no better between like cases than predicting no change. On Si its +1/0 levels were on average 0.31 eV too low (28%), and its 0/−1 levels 0.13 eV too high (12%). On SiC those of a C adatom over a second-layer C, which may not be the measured centre, were 2.01 eV too high (62%). On the hollow site, which was tried afterwards, its +1/0 level was 0.43 eV too low (13%), and its 0/−1 level 0.92 eV too high (28%). Against 46 measured levels of main-group defects in bulk crystals, placed in the middle of such stacks' channels, HSE06 gave a value for 43, and was 0.13 eV off on average (7% of the gap). That missed our marks, but beat predicting no change between like cases. Against 24 measured levels of transition metals placed likewise, HSE06 was 0.18 eV off on average (13% of the gap). That passed our check. Against 9 measured levels in insulators, which are less surely assigned, HSE06 gave a value for 7, and was 0.54 eV off on average (8% of the insulator's calculated gap), mostly too low. That missed our marks, but beat predicting no change between like cases. Against 36 measured valence offsets at insulators, HSE06 was 0.73 eV off on average (36% of their size), mostly too low. That missed our marks, but beat predicting no change between like cases. HSE06's isotropic hyperfine couplings were a median of 22% from 9 measured ones. That missed our marks, but beat predicting no change between like cases. This stack's HSE06 barrier for holes from Al₀.₂₅Ga₀.₇₅N into amorphous Al₂O₃, at its (0001) face, is 0.77 eV (77%) under the median of 2 laboratories' measurements. This stack's HSE06 barrier for electrons from Al₀.₂₅Ga₀.₇₅N into amorphous Al₂O₃, at its (0001) face, is 0.64 eV (30%) under one laboratory's measurement. A 4×4 k-mesh moved r²SCAN's formation energies of seven defects by up to 0.03 eV (about 1%) in a stack on Si that is 12 Å wide, and a Si vacancy's by 0.18 eV (about 5%) in one of 11 Å. The search for forms had one round unless the method says two, and it can miss a lower one, above all in a glass. After one round, a harder search put some charge over 0.1 eV lower in r²SCAN in 18 of 70 random defects, by 0.55 eV on average (19% of those formation energies) and up to 1.3. After two, a third round did so in 8 of 50 others, by 0.47 eV on average (23% of those formation energies) and up to 1.0. A state with fewer than two unpaired electrons had our DFT code's light search for lower electronic states, and its standard one lowered none of 180 such states. In 139 defects, VASP's r²SCAN levels on the same structures differed by 0.02 eV on average (0.8% of the first layer's HSE06 gap).", "notes": ["The defect may have further levels in its own layer's wider gap, since a charge whose orbital lies in the bands of Al₀.₂₅Ga₀.₇₅N can't be kept on it here.", "In charge −1 it lies 3.2 Å into the amorphous Al₂O₃ from interface 2, the N face, (000-1), of Al₀.₂₅Ga₀.₇₅N under Al₂O₃.", "At a level outside the gap of Al₀.₂₅Ga₀.₇₅N, one of the two charges would in time give its carrier to those bands. It stays at the defect here, since this thin cell's gap is wider or its own atoms hold it."], "conventions": "Edges, levels and orbitals count from each functional's own valence edge of Al₀.₂₅Ga₀.₇₅N, where that layer comes nearest to the defect. A formation energy has the Fermi level there, and exchanges atoms with H₂ molecules. Atoms keep their numbers in the clean stack. The near atoms' places count from the defect's centre, with z across the layers. Each is at its periodic image nearest that, so a bond may cross the cell's edge. An IAO charge is an atom's charge in our DFT code's intrinsic atomic orbitals. A distortion includes any shift of whole layers against each other, which so small a cell can exaggerate.", "band_edges_eV": {"HSE06": {"Al₀.₂₅Ga₀.₇₅N": {"valence": 0.0, "conduction": 3.71}, "amorphous Al₂O₃": {"valence": -0.86, "conduction": 4.58}}, "HISS": {"Al₀.₂₅Ga₀.₇₅N": {"valence": 0.0, "conduction": 4.6}, "amorphous Al₂O₃": {"valence": -1.09, "conduction": 5.41}}, "TASK": {"Al₀.₂₅Ga₀.₇₅N": {"valence": 0.0, "conduction": 3.67}, "amorphous Al₂O₃": {"valence": -0.67, "conduction": 5.45}}, "r²SCAN": {"Al₀.₂₅Ga₀.₇₅N": {"valence": 0.0, "conduction": 2.89}, "amorphous Al₂O₃": {"valence": -0.6, "conduction": 3.77}}, "G₀W₀ from HSE06, in the bulk crystal, on HSE06's scale, with no like correction to the defect's levels": {"known_error": "G₀W₀'s edges aren't shown to be better than the hybrids'. It has no vertex terms or vibrations, its gap of Si is 1.41 eV, or 26% over the 1.12 measured at room temperature, and a start from r²SCAN made seven crystals' gaps 6 to 15% narrower.", "Al₀.₂₅Ga₀.₇₅N": {"valence": -0.83, "conduction": 3.65}}}, "lowest held charges as the Fermi level rises through the gap of Al₀.₂₅Ga₀.₇₅N": {"HSE06": ["+1", "−1"], "HISS": ["+1", "−1"], "TASK": ["+1", "−1"], "r²SCAN": ["+1", "−1"]}, "charge_transition_levels": [{"charges": "+1/0", "eV": {"HSE06": 4.38, "HISS": 4.82, "TASK": 3.94, "r²SCAN": 3.58}, "against Al₀.₂₅Ga₀.₇₅N": {"over the conduction edge": ["HSE06", "HISS", "TASK", "r²SCAN"]}, "in_HSE06": {"both_charges_can_be_the_lowest": false, "mass_weighted_distortion_angstrom_root_u": 4.0, "note": "The two charges differ in their bonds, so the distortion and any relaxation energy include that rebonding, which may have a barrier.", "from the edges of Al₀.₂₅Ga₀.₇₅N, eV": {"over_valence": 4.38, "under_conduction": -0.67}, "from the edges of amorphous Al₂O₃, eV": {"over_valence": 5.24, "under_conduction": 0.2}, "eV in a cell of twice the area": 4.38}}, {"charges": "+1/−1", "eV": {"HSE06": 2.84, "HISS": 3.27, "TASK": 2.26, "r²SCAN": 2.17}, "against Al₀.₂₅Ga₀.₇₅N": {"in the gap": ["HSE06", "HISS", "TASK", "r²SCAN"]}, "in_HSE06": {"both_charges_can_be_the_lowest": true, "mass_weighted_distortion_angstrom_root_u": 9.7, "note": "The two charges differ in their bonds, so the distortion and any relaxation energy include that rebonding, which may have a barrier.", "from the edges of Al₀.₂₅Ga₀.₇₅N, eV": {"over_valence": 2.84, "under_conduction": 0.87}, "from the edges of amorphous Al₂O₃, eV": {"over_valence": 3.7, "under_conduction": 1.74}, "eV in a cell of twice the area": 2.86}}, {"charges": "0/−1", "eV": {"HSE06": 1.31, "HISS": 1.72, "TASK": 0.58, "r²SCAN": 0.76}, "against Al₀.₂₅Ga₀.₇₅N": {"in the gap": ["HSE06", "HISS", "TASK", "r²SCAN"]}, "in_HSE06": {"both_charges_can_be_the_lowest": false, "mass_weighted_distortion_angstrom_root_u": 9.3, "note": "The two charges differ in their bonds, so the distortion and any relaxation energy include that rebonding, which may have a barrier.", "from the edges of Al₀.₂₅Ga₀.₇₅N, eV": {"over_valence": 1.31, "under_conduction": 2.41}, "from the edges of amorphous Al₂O₃, eV": {"over_valence": 2.16, "under_conduction": 3.27}, "at the fixed atoms of charge 0": {"vertical_level_eV": 3.59, "relaxation_energy_eV": 2.29}, "eV in a cell of twice the area": 1.34}}], "U = E(q+1) + E(q−1) − 2E(q), in eV, by q": {"0": {"HSE06": -3.08, "HISS": -3.1, "TASK": -3.36, "r²SCAN": -2.82}}, "charge_states": [{"charge": "+1", "formation_energy_eV": {"HSE06": -1.82, "HISS": -2.24, "r²SCAN": -1.16}, "in_HSE06": {"net_spin_moment_mu_B": 0, "atoms": [{"atom": "H286", "bonds_angstrom": {"O277": 0.979}, "iao_charge": 0.38}], "new_bonds_angstrom": {"O277–H286": 0.98}, "largest_move_of_a_host_atom_angstrom": {"within 5 Å": 0.19, "beyond": 0.14}, "included_correction_for_periodic_images_eV": 0.13, "near_atoms_angstrom": {"O254": [0.53, -1.78, 0.44], "Al248": [0.46, -1.51, -1.45], "O190": [-0.47, 2.06, 0.58], "H166": [-1.01, -0.26, 2.13], "O277": [-2.06, 0.7, -1.04], "Al192": [-0.66, 1.96, -1.33], "O263": [0.33, -0.06, -2.48], "Al188": [2.14, -1.08, 0.98], "O243": [2.37, 0.75, 0.81], "Al223": [1.22, 2.11, 1.17], "O193": [-1.26, -1.99, -1.38], "O221": [2.35, -0.92, -1.13], "O172": [1.13, 2.18, -1.39], "H286": [-2.62, 1.18, -0.39], "Al173": [2.34, 0.82, -1.67], "Al244": [-2.77, -1.18, -1.06], "N1": [-1.01, -0.23, 3.14]}}, "change of HSE06's formation energy in a cell of twice the area, eV": 0.0, "higher_forms_without_the_electronic_search": {"r²SCAN": [{"eV_higher": 0.23, "net_spin_moment_mu_B": 0, "new_bonds_angstrom": {"O254–H286": 0.99}, "broken_bonds_angstrom": {"Al173–O263": 2.78, "Al196–O234": 2.51, "Al248–O254": 2.88}}]}}, {"charge": "0", "formation_energy_eV": {"HSE06": 2.56, "HISS": 2.58, "r²SCAN": 2.42}, "in_HSE06": {"net_spin_moment_mu_B": 1, "atoms": [{"atom": "H286", "bonds_angstrom": {}, "iao_charge": 0.05}], "largest_move_of_a_host_atom_angstrom": {"within 5 Å": 0.08, "beyond": 0.02}, "hirshfeld_spins": {"H286": 0.49, "O254": 0.13}, "hyperfine_couplings_MHz": [{"atom": "H286", "isotope": "H-1", "isotropic": 1266.9, "principal_values": [1258.8, 1268.2, 1273.8]}, {"atom": "O254", "isotope": "O-17", "isotropic": -85.2, "principal_values": [-128.8, -63.6, -63.3]}, {"atom": "O190", "isotope": "O-17", "isotropic": -31.6, "principal_values": [-47.4, -23.7, -23.6]}, {"atom": "O277", "isotope": "O-17", "isotropic": -19.5, "principal_values": [-32.5, -13.1, -13.0]}], "localised_orbitals": [{"eV": 3.23, "spin": "down", "filling": 0.0, "share_on_the_near_atoms": 0.9, "largest_shares": {"H286": 0.54, "O254": 0.11}}], "included_correction_for_periodic_images_eV": 0.0, "near_atoms_angstrom": {"H286": [0.0, 0.0, 0.0], "O254": [0.58, -1.88, 0.46], "Al248": [0.49, -1.53, -1.48], "O190": [-0.49, 2.13, 0.65], "O277": [-1.98, 0.63, -1.09], "H166": [-1.03, -0.25, 2.13], "Al192": [-0.76, 1.92, -1.24], "Al188": [2.16, -1.09, 0.98], "O243": [2.38, 0.75, 0.87], "O263": [0.49, -0.15, -2.62], "Al223": [1.2, 2.1, 1.17], "O193": [-1.22, -1.99, -1.38], "O172": [1.07, 2.14, -1.36], "O221": [2.36, -0.93, -1.1], "Al173": [2.22, 0.78, -1.77], "Al244": [-2.67, -1.06, -1.01], "N1": [-1.02, -0.23, 3.15]}}, "change of HSE06's formation energy in a cell of twice the area, eV": 0.0}, {"charge": "−1", "formation_energy_eV": {"HSE06": 3.86, "HISS": 4.3, "r²SCAN": 3.19}, "in_HSE06": {"net_spin_moment_mu_B": 0, "atoms": [{"atom": "H286", "bonds_angstrom": {"Al248": 1.652, "Al192": 1.791}, "bond_angles_degrees": [152.1], "iao_charge": -0.29}, {"atom": "Al173", "bonds_angstrom": {"O265": 1.798, "O221": 1.802, "O201": 1.817, "O172": 1.83, "O243": 2.239}, "iao_charge": 1.31, "iao_charge_in_the_clean_stack": 1.31}, {"atom": "O263", "bonds_angstrom": {"Al252": 1.831, "Al178": 1.854, "Al248": 1.935}, "bond_angles_degrees": [91.7, 130.2, 132.0], "iao_charge": -0.88, "iao_charge_in_the_clean_stack": -0.89}, {"atom": "Al178", "bonds_angstrom": {"O197": 1.783, "O170": 1.812, "O281": 1.853, "O263": 1.854}, "bond_angles_degrees": [83.5, 98.2, 99.7, 107.4, 121.8, 149.4], "iao_charge": 1.35, "iao_charge_in_the_clean_stack": 1.37}, {"atom": "O207", "bonds_angstrom": {"Al218": 1.72, "Al174": 1.721}, "bond_angles_degrees": [126.4], "iao_charge": -0.92, "iao_charge_in_the_clean_stack": -0.9}], "new_bonds_angstrom": {"Al173–O243": 2.24, "Al178–O263": 1.85, "Al192–H286": 1.79, "Al248–H286": 1.65}, "broken_bonds_angstrom": {"Al173–O263": 3.56, "Al178–O207": 2.71}, "largest_move_of_a_host_atom_angstrom": {"within 5 Å": 1.27, "beyond": 0.25}, "included_correction_for_periodic_images_eV": 0.13, "near_atoms_angstrom": {"H286": [0.21, 0.18, -1.07], "O254": [0.57, -1.81, 0.54], "Al248": [0.41, -1.42, -1.4], "O190": [-0.48, 2.02, 0.66], "Al192": [-0.7, 1.72, -1.2], "H166": [-0.99, -0.25, 2.13], "O277": [-2.15, 0.63, -1.08], "Al188": [2.15, -1.09, 0.98], "O193": [-1.28, -2.0, -1.2], "O243": [2.44, 0.76, 0.78], "Al223": [1.23, 2.12, 1.11], "O221": [2.36, -0.9, -1.14], "O172": [1.19, 2.17, -1.26], "Al173": [2.47, 0.87, -1.46], "Al244": [-2.76, -1.07, -0.98], "N1": [-0.99, -0.23, 3.15], "O263": [0.15, -1.11, -3.3], "O281": [1.0, -3.05, -2.03], "Al252": [-0.58, 0.29, -4.22], "O201": [2.65, 0.81, -3.26], "O265": [3.96, 1.75, -0.96], "Al178": [0.09, -2.93, -3.64], "O170": [-1.35, -3.94, -3.21], "O197": [0.08, -3.13, -5.41], "O207": [1.99, -4.87, -3.65], "Al174": [1.29, 4.95, -4.06], "Al218": [3.39, -3.94, -4.02]}}, "change of HSE06's formation energy in a cell of twice the area, eV": 0.03, "higher_forms_without_the_electronic_search": {"r²SCAN": [{"eV_higher": 0.22, "net_spin_moment_mu_B": 0, "new_bonds_angstrom": {"Al220–H286": 1.76, "Al259–H286": 1.76}, "broken_bonds_angstrom": {"Al220–O282": 2.52}}, {"eV_higher": 0.33, "net_spin_moment_mu_B": 0, "new_bonds_angstrom": {"Al192–O263": 2.06, "Al192–H286": 1.7, "Al248–H286": 1.76}, "broken_bonds_angstrom": {"Al173–O263": 2.73, "Al192–O260": 2.78}}, {"eV_higher": 0.62, "net_spin_moment_mu_B": 0, "new_bonds_angstrom": {"Al179–H286": 1.77, "Al226–H286": 1.9}}]}}], "agreement_of_the_functionals": {"formation_energies_of_one_sign": "3 of 3"}, "run_times": ["r²SCAN relaxation in our DFT code, 28 runs (285 to 286 atoms): 55 to 1,440 s each on 16 vCPUs (AMD EPYC, AMD EPYC 9755, Intel Xeon, Intel Xeon 6975P-C, Intel Xeon Platinum 8259CL).", "search of the defect's forms with the learned potential PET-MAD, 2 runs (286 atoms): 401 to 453 s each on 16 vCPUs (AMD EPYC).", "r²SCAN single point with a search for lower states in our DFT code, 4 runs (285 to 286 atoms): 111 to 499 s each on 16 vCPUs (AMD EPYC, Intel Xeon).", "r²SCAN rough single points on the proposed forms in our DFT code, 6 runs (286 atoms): 70 to 317 s each on 16 vCPUs (AMD EPYC, Intel Xeon).", "relaxations with a learned potential, and not DFT, 6 runs (286 atoms): 10 to 18 s each on one shared H100.", "HSE06 relaxation in our DFT code, 3 runs (285 to 286 atoms): 322 to 637 s each on 16 vCPUs (AMD EPYC, Intel Xeon).", "HSE06 single point with a search for lower states in our DFT code (285 atoms): 36 s on one H200.", "HSE06 relaxation in our DFT code (286 atoms): 382 s on 32 vCPUs (AMD EPYC).", "HSE06 single point with a search for lower states in our DFT code, 4 runs (286 atoms): 679 to 810 s each on 32 vCPUs (AMD EPYC, Intel Xeon).", "HISS single point with a search for lower states in our DFT code, 3 runs (286 atoms): 732 to 917 s each on 32 vCPUs (AMD EPYC, Intel Xeon).", "HISS single point with a search for lower states in our DFT code (285 atoms): 59 s on one H200.", "TASK single point with a search for lower states in our DFT code, 4 runs (285 to 286 atoms): 141 to 831 s each on 16 vCPUs (AMD EPYC, Intel Xeon, Intel Xeon 6975P-C).", "HSE06 relaxation in our DFT code (570 atoms): 31 s on one H200.", "HSE06 relaxation in our DFT code, 3 runs (571 atoms): 40 to 73 s each on one H100."]}